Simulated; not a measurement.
{"property": "formation energy and charge levels of a defect in a 2D semiconductor or insulator", "host": "monolayer ZrS₂ (1T)", "formula": "ZrS2", "defect": "B on a site of S", "symbol": "B_S", "series": ["Atoms on a site of S, in monolayer ZrS₂, with what is put in changing", "Monolayers with B on the site of an anion, with the host changing"], "method": "Plane-wave PAW DFT in our DFT code, on a free-standing monolayer that repeats only in its plane, with no symmetry and no vibrations. r²SCAN+rVV10 made 93 rough relaxations in a cell of 36 sites at one k-point, from different sites, remade bonds, random moves and net spins, and from the lowest neutral shapes among 120 relaxations in a learned potential. The search had no starts from the learned potential PET-MAD. In 3,051 other cases its starts gave a neutral form over 0.1 eV (4% of a typical gap) below the other first starts' in 1.0%, and such a form of another defect in 2.4%. That test covered only neutral states. r²SCAN+rVV10 relaxed the lowest few at each charge in the main cell of 108 sites at Γ, and HSE06, which has no dispersion here, relaxed the lowest few of those, and each charge's shape at the next. r²SCAN+rVV10 also tried HSE06's lowest. rev-vdW-DF2 relaxed only r²SCAN+rVV10's lowest, or failing that HSE06's. Each of these three functionals has its own lattice, which is held. Forces were brought under 0.025 eV/Å. The charges from −2 to +2 were tried. The screened hybrid is a single point on HSE06's structure. It is r²SCAN with a share of exact exchange that follows the sheet's calculated screening, from 9% at short range to 100% at long range. Spin–orbit coupling is only in the values that name it, which are single points with any moment along the normal. Each listed charge's lowest state in the main cell was tested by our DFT code's search for lower electronic states. A charged cell is corrected to a lone defect by our own form of the dielectric-slab correction (after Komsa and others, Phys. Rev. X 4, 031044), with r²SCAN+rVV10's static polarisabilities and the far atoms' potentials.", "lab_check_and_known_error": "This kind missed its lab check for levels, sites and ionisation energies, and passed it for the type of doping. The levels were measured by tunnelling in Mo and W dichalcogenides on substrates, while these sheets are free, and are themselves uncertain by 0.1 to 0.35 eV. With spin–orbit shifts added, HSE06's one-electron levels missed 21 measured depths by 0.30 eV on average (14% of the gap, against a mark of 10%), mostly by being shallower, and ordered 87% of clearly different pairs rightly. Its charge transition levels missed 12 by 0.29 eV (15%), the screened hybrid's by 0.27 (14%), and both ordered only 55% rightly. HSE06 had the measured type of doping in 24 of 26 cases, and the site, shape or spin in 10 of 14, some of them measured on thicker crystals, and two hosts' ionisation energies missed by 3% on average. Before doubtful measurements were set aside those were 25 of 29, 10 of 15 and, for three hosts, 6%. No formation energy was checked against a measurement. In r²SCAN+rVV10, and mostly in Mo and W dichalcogenides, a cell about twice as large moved formation energies and levels by 0.02 eV on average (under 1% of the mean energy or gap), though a shallow carrier's can move by 0.2. In that functional VASP repeated 49 formation energies to 0.02 eV on average (0.7% of their mean size), and 99 levels to under 0.01 eV (0.3% of the gap). In 59 cases from across this kind, a search with three times the starts found an HSE06 state that was over 0.1 eV lower (4% of a typical gap) at 10 of 195 charges, by up to 0.85 eV, though at none in a Mo or W dichalcogenide.", "definitions": "A defect counts as named while its guests stay near their sites and no other atom leaves its own by most of a bond. Other defects of the same atoms, such as swaps, weren't searched in full. Charge transition levels are thermodynamic, between the lowest shapes and spins found at each charge, and include the weakly screened energy of charging a sheet in vacuum. Of the band gaps, only the screened hybrid's and G₀W₀'s have that energy too, so a level just beyond another method's edge (a negative depth) can be inside a free sheet's gap. The screened hybrid's depths can be a few tenths of an eV too large, as its gap is mostly wider than G₀W₀'s and lacks spin–orbit coupling. A substrate or a dielectric would narrow the gap, and make donors and acceptors shallower. A carrier spreads over the cell if its mean weight on the outer half of the atoms is over 60% of that on all. A charge that is only such a carrier isn't counted, and a method that doesn't hold a charge has no value for its levels. A defect that is positive at mid-gap acts as a donor, and one that is negative as an acceptor, while a neutral one may still be a deep trap. There two charges are given where a level lies within 0.1 eV, and a neutral defect's spread carrier counts as given up. The screening length is 2π times the in-plane polarisability. One-electron levels are Kohn–Sham eigenvalues above that method's valence band, aligned by the far atoms with no charge correction. They're among the ten bands on either side of the last filled one, less those that spread over the cell. Without spin or spin–orbit coupling each holds two electrons. HSE06's solid reservoirs have r²SCAN+rVV10's cells, which are scaled to its own minimum unless they hold layers, chains or molecules. In a limit that is rich in one of the host's elements, the monolayer sets the other's, and no further compound is considered. A method in which the monolayer is unstable against its elements has no such limits. Heights count from the bent sheet, and nearest atoms are in Å from the defect's middle, with z along the normal. Moments are Hirshfeld's. A small v is a vacancy.", "notes": ["The charge +3 wasn't tried, and may be stable too."], "host_values": {"lattice_constants_Å": {"HSE06": [3.678], "r²SCAN+rVV10": [3.678], "rev-vdW-DF2": [3.664]}, "bonds_in_HSE06_Å": {"Zr–S": [2.56]}, "band_gap_eV": {"HSE06": 2.05, "screened hybrid": 2.86, "r²SCAN+rVV10": 1.54, "rev-vdW-DF2": 1.14, "r²SCAN+rVV10 with spin–orbit coupling": 1.49, "G₀W₀ from r²SCAN, on HSE06's structure": 2.77}, "valence_band_from_the_vacuum_eV": {"HSE06": -7.11, "screened hybrid": -7.51, "r²SCAN+rVV10": -6.8, "rev-vdW-DF2": -6.59, "r²SCAN+rVV10 with spin–orbit coupling": -6.76}, "static_screening_length_in_r²SCAN+rVV10_Å": 122.3, "carriers_trapped_by_the_perfect_sheet": {"about": "In the same cells and methods, the sheet with no defect was searched for a pair of holes or of electrons that traps itself, from joined atoms and broken bonds, and in HSE06 for a single carrier, from a few distortions. A positive depth means that they are lower trapped than in the band, and a negative one that the state is metastable. No barrier to trapping was calculated, and none of this was checked against a measurement.", "states": [{"carriers": "two holes", "structure_in_HSE06": "Of the host's atoms, these have drawn together: S–S from 3.68 to 2.08 Å. Of the host's atoms, these have drawn apart: S–Zr from 2.56 to 3.67 Å (×2). The sheet bends by 0.3 Å across the cell.", "transition": "(+2/0)", "above_the_valence_band_eV": {"HSE06": -0.04, "screened hybrid": 0.24, "r²SCAN+rVV10": -0.44}}]}, "formation_energy_eV_per_formula_unit": {"HSE06": -5.29, "r²SCAN+rVV10": -5.19, "rev-vdW-DF2": -4.7}}, "formation_energy_when_neutral_eV": {"caution": "Some of these results are doubtful; see the notes after them.", "from α-B and α-S": {"HSE06": 5.18, "r²SCAN+rVV10": 5.17, "rev-vdW-DF2": 4.68}, "on the two limits": "They are lower bounds, since a guest's own compounds with the host's elements may form first, which can raise them by several eV.", "Zr-rich, with B from α-B": {"HSE06": 2.54, "r²SCAN+rVV10": 2.57, "rev-vdW-DF2": 2.33}, "S-rich, with B from α-B": {"HSE06": 5.18, "r²SCAN+rVV10": 5.17, "rev-vdW-DF2": 4.68}, "notes_on_the_results": {"caution": ["A carrier spreads over the cell, so this value depends on the cell's size. In r²SCAN+rVV10 it moves by +0.12 eV from Γ to the zone's boundary."]}}, "charge_with_the_Fermi_level_at_mid_gap": {"HSE06": "+1", "screened hybrid": "+1", "r²SCAN+rVV10": "+1", "rev-vdW-DF2": "+1"}, "charges_stable_within_the_gap": {"HSE06": [2, 1, 0], "screened hybrid": [2, 1, 0, -2]}, "charge_transition_levels": [{"transition": "(+2/+1)", "from_the_vacuum_eV": {"HSE06": -6.24, "screened hybrid": -6.24, "r²SCAN+rVV10": -6.23, "rev-vdW-DF2": -6.32, "r²SCAN+rVV10 with spin–orbit coupling": -6.23}, "above_the_valence_band_eV": {"HSE06": 0.87, "screened hybrid": 1.27, "r²SCAN+rVV10": 0.57, "rev-vdW-DF2": 0.28, "r²SCAN+rVV10 with spin–orbit coupling": 0.53}, "below_the_conduction_band_eV": {"HSE06": 1.19, "screened hybrid": 1.59, "r²SCAN+rVV10": 0.97, "rev-vdW-DF2": 0.86, "r²SCAN+rVV10 with spin–orbit coupling": 0.97}}, {"transition": "(+1/0)", "caution": "Some of these results are doubtful; see the notes after them.", "from_the_vacuum_eV": {"HSE06": -5.32, "screened hybrid": -5.32, "r²SCAN+rVV10": -5.48, "rev-vdW-DF2": -5.66, "r²SCAN+rVV10 with spin–orbit coupling": -5.48}, "above_the_valence_band_eV": {"HSE06": 1.79, "screened hybrid": 2.18, "r²SCAN+rVV10": 1.32, "rev-vdW-DF2": 0.94, "r²SCAN+rVV10 with spin–orbit coupling": 1.28}, "below_the_conduction_band_eV": {"HSE06": 0.26, "screened hybrid": 0.67, "r²SCAN+rVV10": 0.21, "rev-vdW-DF2": 0.2, "r²SCAN+rVV10 with spin–orbit coupling": 0.21}, "notes_on_the_results": {"caution": ["A carrier spreads over the cell, so this is a shallow, band-like level whose depth is mostly set by the cell's size, above all in the screened hybrid. In r²SCAN+rVV10 it moves by +0.06 eV from Γ to the zone's boundary."]}}, {"transition": "(0/-1)", "caution": "Some of these results are doubtful; see the notes after them.", "from_the_vacuum_eV": {"HSE06": -4.71, "screened hybrid": -4.82, "r²SCAN+rVV10": -4.76, "rev-vdW-DF2": -4.81, "r²SCAN+rVV10 with spin–orbit coupling": -4.76}, "above_the_valence_band_eV": {"HSE06": 2.4, "screened hybrid": 2.68, "r²SCAN+rVV10": 2.04, "rev-vdW-DF2": 1.78, "r²SCAN+rVV10 with spin–orbit coupling": 2.0}, "below_the_conduction_band_eV": {"HSE06": -0.35, "screened hybrid": 0.17, "r²SCAN+rVV10": -0.51, "rev-vdW-DF2": -0.64, "r²SCAN+rVV10 with spin–orbit coupling": -0.51}, "notes_on_the_results": {"caution": ["A carrier spreads over the cell at one of the two charges, so this value depends on the cell's size. In r²SCAN+rVV10 it moves by -0.02 eV from Γ to the zone's boundary. At the charge -1 the carrier is lower when spread over the cell in HSE06 and r²SCAN+rVV10, where a higher state that holds it is counted. In HSE06 the charge -1 is never the lowest (negative U)."]}}, {"transition": "(-1/-2)", "caution": "Some of these results are doubtful; see the notes after them.", "from_the_vacuum_eV": {"HSE06": -4.89, "screened hybrid": -5.06, "r²SCAN+rVV10": -4.97, "rev-vdW-DF2": -4.9, "r²SCAN+rVV10 with spin–orbit coupling": -4.97}, "above_the_valence_band_eV": {"HSE06": 2.22, "screened hybrid": 2.44, "r²SCAN+rVV10": 1.83, "rev-vdW-DF2": 1.7, "r²SCAN+rVV10 with spin–orbit coupling": 1.79}, "below_the_conduction_band_eV": {"HSE06": -0.16, "screened hybrid": 0.41, "r²SCAN+rVV10": -0.3, "rev-vdW-DF2": -0.56, "r²SCAN+rVV10 with spin–orbit coupling": -0.3}, "notes_on_the_results": {"caution": ["At the charge -1 the carrier is lower when spread over the cell in HSE06 and r²SCAN+rVV10, where a higher state that holds it is counted. In HSE06 the charge -1 is never the lowest (negative U)."]}}, {"transition": "(0/-2)", "caution": "Some of these results are doubtful; see the notes after them.", "from_the_vacuum_eV": {"HSE06": -4.8, "screened hybrid": -4.94, "r²SCAN+rVV10": -4.86, "rev-vdW-DF2": -4.86, "r²SCAN+rVV10 with spin–orbit coupling": -4.86}, "above_the_valence_band_eV": {"HSE06": 2.31, "screened hybrid": 2.56, "r²SCAN+rVV10": 1.94, "rev-vdW-DF2": 1.74, "r²SCAN+rVV10 with spin–orbit coupling": 1.9}, "below_the_conduction_band_eV": {"HSE06": -0.26, "screened hybrid": 0.29, "r²SCAN+rVV10": -0.4, "rev-vdW-DF2": -0.6, "r²SCAN+rVV10 with spin–orbit coupling": -0.4}, "notes_on_the_results": {"caution": ["A carrier spreads over the cell at one of the two charges, so this value depends on the cell's size. In r²SCAN+rVV10 it moves by -0.04 eV from Γ to the zone's boundary."]}}], "agreement_of_the_methods": "HSE06, r²SCAN+rVV10 and rev-vdW-DF2 agree on the sign of the formation energy from the elements, and span 0.50 eV, or 10% of the largest. HSE06, screened hybrid, r²SCAN+rVV10 and rev-vdW-DF2 agree on its charge at mid-gap. From the vacuum, the 4 functionals' (+2/+1) levels span 0.09 eV, or 4% of HSE06's gap. From the vacuum, the 4 functionals' (+1/0) levels span 0.34 eV, or 17% of HSE06's gap. From the vacuum, the 4 functionals' (0/-1) levels span 0.11 eV, or 5% of HSE06's gap. From the vacuum, the 4 functionals' (-1/-2) levels span 0.17 eV, or 8% of HSE06's gap. From the vacuum, the 4 functionals' (0/-2) levels span 0.14 eV, or 7% of HSE06's gap.", "states": [{"charge": 2, "method": "HSE06", "net_spin_μB": 1, "structure": "One B lies 2.16 Å inwards and 0.42 Å sideways from a site of S, with 2 S at 1.87 Å and 3 Zr at 2.35 and 2.49 (×2) Å. The sheet bends by 0.3 Å across the cell.", "largest_moments_μB": ["Zr 0.28", "B 0.22", "S 0.10", "S 0.10"], "Bader_charges_e": ["B +0.19"], "one_electron_levels_in_the_gap_eV": {"HSE06": ["0.02: up, filled, 68% on S, 20% on B, 12% on Zr", "0.72: up, filled, 48% on S, 30% on Zr, 22% on B", "0.14: down, filled, 65% on S, 21% on B, 14% on Zr", "1.83: down, empty, 42% on Zr, 39% on S, 19% on B"], "r²SCAN+rVV10 with spin–orbit coupling": ["0.09: filled", "0.59: filled", "1.30: empty"]}, "charge_correction_eV": 1.77, "nearest_atoms": ["B -0.18 0.11 -0.79", "S -0.02 1.83 -1.49", "S -1.60 -0.90 -1.49", "Zr -1.98 1.15 0.30", "Zr 0.33 -2.29 -0.38", "Zr 2.15 0.86 -0.38", "S 2.27 -1.31 -1.78", "S 2.01 2.85 1.26", "S -1.46 -3.17 1.26", "S 3.77 -0.13 1.23", "S 2.00 -3.20 1.23", "S -1.64 3.16 1.63", "S -3.56 -0.16 1.63", "S -3.58 2.07 -1.25"]}, {"charge": 1, "method": "HSE06", "net_spin_μB": 0, "structure": "One B lies 1.98 Å inwards and 0.47 Å sideways from a site of S, with 2 S at 1.92 Å and 3 Zr at 2.25 and 2.43 (×2) Å. The sheet bends by 0.3 Å across the cell.", "Bader_charges_e": ["B -0.11"], "one_electron_levels_in_the_gap_eV": {"HSE06": ["0.86: filled, 41% on S, 34% on Zr, 25% on B"], "r²SCAN+rVV10 with spin–orbit coupling": ["0.76 (×2): filled"]}, "charge_correction_eV": 0.46, "nearest_atoms": ["B -0.20 0.12 -0.58", "S -0.05 1.85 -1.38", "S -1.63 -0.89 -1.38", "Zr -1.93 1.11 0.47", "Zr 0.34 -2.24 -0.40", "Zr 2.12 0.82 -0.42", "S 2.31 -1.34 -1.79", "S 2.07 2.84 1.25", "S -1.43 -3.21 1.26", "S 3.78 -0.13 1.22", "S 2.01 -3.21 1.22", "S -1.63 3.23 1.72", "S -3.61 -0.20 1.72", "S -3.52 2.03 -1.17"], "next_states_found": [{"higher_by_eV": {"HSE06": 0.59}, "net_spin_μB": 2, "structure": "One B lies 2.15 Å inwards and 0.41 Å sideways from a site of S, with 2 S at 1.88 Å and 3 Zr at 2.35 and 2.48 (×2) Å. The sheet bends by 0.3 Å across the cell."}]}, {"charge": 0, "method": "HSE06", "net_spin_μB": 1, "structure": "One B lies 1.98 Å inwards and 0.46 Å sideways from a site of S, with 2 S at 1.92 Å and 3 Zr at 2.25 and 2.42 (×2) Å. The sheet bends by 0.3 Å across the cell.", "Bader_charges_e": ["B -0.13"], "electrons_spread_over_the_cell": 1, "one_electron_levels_in_the_gap_eV": {"HSE06": ["0.84: up, filled, 41% on S, 34% on Zr, 25% on B", "0.86: down, filled, 41% on S, 34% on Zr, 26% on B"], "r²SCAN+rVV10 with spin–orbit coupling": ["0.74 (×2): filled"]}, "nearest_atoms": ["B -0.20 0.12 -0.58", "S -0.04 1.85 -1.39", "S -1.62 -0.90 -1.39", "Zr -1.95 1.12 0.42", "Zr 0.34 -2.24 -0.37", "Zr 2.11 0.82 -0.39", "S 2.32 -1.34 -1.76", "S 2.05 2.85 1.26", "S -1.45 -3.21 1.28", "S 3.79 -0.13 1.24", "S 2.01 -3.21 1.25", "S -1.64 3.22 1.70", "S -3.61 -0.19 1.70", "S -3.53 2.04 -1.23"], "next_states_found": [{"higher_by_eV": {"HSE06": 0.43}, "net_spin_μB": 1, "structure": "One B lies 1.32 Å inwards and 0.52 Å sideways from a site of S, with 1 S at 1.88 Å and 3 Zr at 2.28 (×2) and 2.38 Å."}]}, {"charge": -1, "method": "HSE06", "net_spin_μB": 0, "structure": "One B lies 1.32 Å inwards and 0.54 Å sideways from a site of S, with 1 S at 1.92 Å and 3 Zr at 2.23 (×2) and 2.31 Å. The sheet bends by 0.1 Å across the cell.", "Bader_charges_e": ["B -0.72"], "one_electron_levels_in_the_gap_eV": {"HSE06": ["0.66: filled, 35% on S, 33% on Zr, 32% on B", "1.43: filled, 43% on Zr, 32% on S, 25% on B"], "r²SCAN+rVV10 with spin–orbit coupling": ["0.62 (×2): filled", "1.20 (×2): filled"]}, "charge_correction_eV": 0.43, "nearest_atoms": ["B 0.00 0.27 0.05", "S 0.00 1.66 -1.28", "Zr -2.18 0.72 -0.13", "Zr 2.18 0.72 -0.13", "Zr 0.00 -2.03 -0.21", "S 2.07 -1.36 -1.63", "S -2.07 -1.36 -1.63", "S -1.97 2.82 1.46", "S 1.97 2.82 1.46", "S 1.79 -3.31 1.28", "S -1.79 -3.31 1.28", "Zr 0.00 3.83 0.25", "S -3.82 -0.32 1.39", "S 3.82 -0.31 1.40"], "next_states_found": [{"higher_by_eV": {"HSE06": 0.23}, "net_spin_μB": 2, "structure": "One B lies 0.34 Å inwards from a site of S, with 3 Zr at 2.26, 2.35 and 2.37 Å."}, {"higher_by_eV": {"HSE06": 0.35}, "net_spin_μB": 0, "structure": "One B lies 0.36 Å inwards from a site of S, with 3 Zr at 2.28 and 2.34 (×2) Å."}]}, {"charge": -2, "method": "HSE06", "net_spin_μB": 1, "structure": "One B lies 0.33 Å inwards from a site of S, with 3 Zr at 2.17 and 2.29 (×2) Å.", "largest_moments_μB": ["B 0.40", "Zr 0.17", "Zr 0.14", "Zr 0.14"], "Bader_charges_e": ["B -1.22"], "one_electron_levels_in_the_gap_eV": {"HSE06": ["0.45: up, filled, 37% on S, 36% on B, 27% on Zr", "0.68: up, filled, 38% on B, 33% on Zr, 29% on S", "0.83: up, filled, 38% on Zr, 36% on B, 27% on S", "0.84: down, filled, 38% on B, 35% on Zr, 27% on S", "0.98: down, filled, 39% on Zr, 35% on B, 26% on S", "1.96: down, empty, 49% on Zr, 27% on S, 24% on B"], "r²SCAN+rVV10 with spin–orbit coupling": ["0.33: filled", "0.64: filled", "0.72: filled", "0.76: filled", "0.83: filled", "1.40: empty"]}, "charge_correction_eV": 1.78, "nearest_atoms": ["B 0.00 0.00 1.08", "Zr 0.00 -1.89 0.03", "Zr -1.73 1.01 -0.01", "Zr 1.73 1.01 -0.01", "S 1.90 -1.06 -1.50", "S -1.90 -1.06 -1.50", "S 0.00 2.22 -1.50", "S -1.84 3.20 1.41", "S 1.84 3.20 1.41", "S 1.86 -3.14 1.45", "S -1.86 -3.14 1.45", "S 3.71 0.04 1.42", "S -3.71 0.04 1.42"]}], "lowest_neutral_shapes_of_the_search": [{"method": "r²SCAN+rVV10, roughly, in the small cell", "above_the_lowest_eV": 0.0, "net_spin_μB": 1, "structure": "One B lies 1.99 Å inwards and 0.46 Å sideways from a site of S, with 2 S at 1.92 Å and 3 Zr at 2.27 and 2.45 (×2) Å. The sheet bends by 0.2 Å across the cell."}, {"method": "r²SCAN+rVV10, roughly, in the small cell", "above_the_lowest_eV": 0.44, "net_spin_μB": 1, "structure": "One B lies 1.25 Å inwards and 0.51 Å sideways from a site of S, with 1 S at 1.91 Å and 3 Zr at 2.27 (×2) and 2.39 Å."}, {"method": "r²SCAN+rVV10, roughly, in the small cell", "above_the_lowest_eV": 0.75, "net_spin_μB": 3, "structure": "One B lies 0.25 Å inwards from a site of S, with 3 Zr at 2.45 (×2) and 2.47 Å."}], "run_times": ["r²SCAN+rVV10 single point in our DFT code (36 atoms): 11 s on 4 vCPUs (AMD EPYC).", "r²SCAN+rVV10 rough relaxations of the search, up to eight in turn, in our DFT code, 18 runs (36 atoms): 76 to 916 s each on 4 vCPUs (AMD EPYC 9755).", "relaxations with a learned potential, and not DFT (36 atoms): 2 s on one shared H100.", "r²SCAN+rVV10 single point in our DFT code, 7 runs (108 atoms): 29 to 197 s each on 16 vCPUs (AMD EPYC, AMD EPYC 9755).", "r²SCAN+rVV10 relaxation in our DFT code, 13 runs (108 atoms): 132 to 1,039 s each on 16 vCPUs (AMD EPYC 9755).", "HSE06 single point in our DFT code (108 atoms): 15 s on one H200.", "HSE06 relaxation in our DFT code, 16 runs (108 atoms): 12 to 33 s each on one H100.", "HSE06 search for a lower electronic state in our DFT code, 5 runs (108 atoms): 27 to 45 s each on one H100.", "r²SCAN+rVV10 search for a lower electronic state in our DFT code, 5 runs (108 atoms): 214 to 553 s each on 16 vCPUs (AMD EPYC 9755, Intel Xeon 6975P-C).", "screened hybrid single point in our DFT code (108 atoms): 24 s on one H100.", "screened hybrid single point with a search for a lower electronic state in our DFT code, 5 runs (108 atoms): 44 to 132 s each on one H100.", "rev-vdW-DF2 single point in our DFT code (108 atoms): 21 s on 16 vCPUs (AMD EPYC).", "rev-vdW-DF2 relaxation with a search for a lower electronic state in our DFT code, 5 runs (108 atoms): 78 to 316 s each on 16 vCPUs (AMD EPYC 9755, Intel Xeon 6975P-C).", "r²SCAN+rVV10 spin–orbit single point in our DFT code (108 atoms): 16 s on one H200.", "r²SCAN+rVV10 spin–orbit single point with a search for a lower electronic state in our DFT code, 5 runs (108 atoms): 20 to 46 s each on one H100."]}